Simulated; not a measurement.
{"formula": "Li2CuNbS4", "space_group": "Pmn2_1", "property": "electric field gradients and quadrupole couplings", "method": {"name": "r²SCAN", "program": "dft", "known_error": "In our tests on 74 crystals, 83 quadrupole couplings of various elements lay typically 10% from the measured ones, and within 25% four times in five, though small ones can be far off."}, "notes": ["The gradients are for atoms at rest. Vzz is the tensor's principal value of largest size. A coupling is the size of eQVzz/h, for the isotope's tabulated quadrupole moment Q (Stone, IAEA, INDC(NDS)-0833, 2021). A site's number counts its element's sites in the structure's order.", "The remaining notes are on the crystal's structure and ground state.", "r²SCAN puts Cu's and Ag's filled d levels too high, so such a compound's gap is typically 0.6 to 1.1 eV too narrow, and can close."], "caution": "Some of these results are doubtful; see the notes after them.", "values": {"sites": {"Li": {"Vzz_1e21_V_per_m2": -0.035, "asymmetry": 0.93, "isotope": "7Li", "quadrupole_coupling_size_MHz": 0.034, "highest_NQR_line_MHz": 0.019}, "Cu": {"Vzz_1e21_V_per_m2": 1.81, "asymmetry": 0.09, "Vzz_axis": "at 70° to its shortest bond (to S)", "isotope": "63Cu", "quadrupole_coupling_size_MHz": 9.64, "highest_NQR_line_MHz": 4.83}, "Nb": {"Vzz_1e21_V_per_m2": -1.65, "asymmetry": 0.88, "isotope": "93Nb", "quadrupole_coupling_size_MHz": 12.7, "highest_NQR_line_MHz": 1.98}, "S1": {"Vzz_1e21_V_per_m2": 2.96, "asymmetry": 0.76, "isotope": "33S", "quadrupole_coupling_size_MHz": 4.97, "highest_NQR_line_MHz": 2.71}, "S2": {"Vzz_1e21_V_per_m2": 2.94, "asymmetry": 0.85, "isotope": "33S", "quadrupole_coupling_size_MHz": 4.94, "highest_NQR_line_MHz": 2.75}, "S3": {"Vzz_1e21_V_per_m2": 3.1, "asymmetry": 0.42, "isotope": "33S", "quadrupole_coupling_size_MHz": 5.2, "highest_NQR_line_MHz": 2.68}}}, "structure": {"cell": {"a": 7.624, "b": 6.822, "c": 6.341}, "sites": [["Li", "4b", 0.25, 0.1687, 0], ["Cu", "2a", 0, 0.3407, 0.4971], ["Nb", "2a", 0, 0.665, 0.002], ["S", "2a", 0, 0.3533, 0.1357], ["S", "2a", 0, 0.6514, 0.6424], ["S", "4b", 0.2486, 0.1768, 0.6107]], "relaxed_in": "r²SCAN", "starting_structure": "a calculated one from the Alexandria database"}, "ground_state": {"method": "r²SCAN", "program": "dft", "energy_above_hull_meV_per_atom": 35, "magnetic_order": "none"}, "notes_on_the_results": {"notes": ["Among the atoms of Cu, Vzz lies along 2 different directions.", "By Löwdin's projections, Cu's d orbitals hold 9.74 electrons, and dxy + dx²−y² − (dxz + dyz)/2 − dz² is +0.01, with z along the axis of Vzz. These counts move charge from anions to cations, so they compare only between sites with like neighbours, and to about 0.03 electron. A positive imbalance makes Vzz more positive, but uneven p orbitals, which aren't counted, often outweigh it.", "Where the asymmetry is near 1, Vzz's sign and axis say little."]}, "run_times": {"this_property": ["r²SCAN single point with electric field gradients (16 atoms, 120 k-points): 36 s on 4 vCPUs (Intel Xeon).", "r²SCAN single point (16 atoms, 120 k-points): 74 s on 4 vCPUs (Intel Xeon).", "Together these used 7.3 vCPU-minutes."]}}